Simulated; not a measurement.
{"formula": "Y4OsCl4", "space_group": "C2/c", "property": "relaxed structure and formation energy", "method": {"name": "r²SCAN+rVV10", "program": "dft"}, "notes": ["A learned potential took the relaxation's first steps, and DFT finished it. No distortion of lower symmetry was looked for, except any that an order of spins or orbitals brings, so the crystal may be unstable against one.", "The values with spin–orbit coupling rest on a further run, with no atom moved. All the others leave it out.", "The hull is built from a list of measured and predicted phases of these elements, in the same method. Most of those were relaxed by a learned potential and then loosely by DFT, which in a few left the potential's cell as it was.", "In our tests the cohesive energies of 22 transition metals missed by 0.4 eV per atom on average, and a compound carries its elements' errors in proportion.", "A label such as Y1 counts that element's sites, in the structure's order.", "Our list of phases has no other structure of this formula, so none was compared.", "With spin–orbit coupling a gap in r²SCAN+rVV10 is usually too narrow, so it needn't be nearer the real one than the gap without."], "caution": "Some of these results are doubtful; see the notes after them.", "values": {"formation_energy_eV_per_atom": -1.793, "energy_above_hull_meV_per_atom": 0, "cohesive_energy_eV_per_atom": 5.26, "band_gap_eV": 0.86, "gap_is_direct": false, "least_direct_gap_eV": 0.87, "density_g_per_cm3": 4.9, "volume_Å3_per_atom": 25.9, "magnetic_order": "none", "formation_energy_with_spin_orbit_eV_per_atom": -1.79, "band_gap_with_spin_orbit_eV": 0.74, "least_direct_gap_with_spin_orbit_eV": 0.79, "dimensions_of_bonding": 3, "is_polar": false, "nearest_neighbours_Å": {"Y–Cl": 2.82, "Y–Os": 2.87}, "neighbours": {"Y1": "4 Cl at 2.83 to 2.93 Å, 2 Os at 2.87 and 2.90 Å and 4 Y (1 at 3.36, 1 at 3.38 and 2 at 3.59 Å)", "Y2": "4 Cl at 2.82 to 2.95 Å, 2 Os at 2.88 and 2.89 Å and 3 Y (1 at 3.36, 1 at 3.38 and 1 at 3.59 Å)", "Os": "8 Y at 2.87 to 2.90 Å and 2 Os at 3.25 Å", "Cl1": "4 Y at 2.83 to 2.93 Å", "Cl2": "4 Y at 2.82 to 2.95 Å"}, "lowest_mixture_of_other_formulas": [{"formula": "Y2Cl3", "space_group": "C2/m", "share_of_atoms": 0.741, "formation_energy_eV_per_atom": -2.239, "structure_is_from": "the Materials Project"}, {"formula": "Y3Os", "space_group": "Pnma", "share_of_atoms": 0.148, "formation_energy_eV_per_atom": -0.212, "structure_is_from": "the Materials Project"}, {"formula": "YOs2", "space_group": "P6_3/mmc", "share_of_atoms": 0.111, "formation_energy_eV_per_atom": -0.308, "structure_is_from": "the Materials Project"}], "energy_above_that_mixture_meV_per_atom": -68}, "structure": {"cell": {"a": 12.072, "b": 11.901, "c": 6.491, "beta": 90.37}, "sites": [["Y", "8f", 0.0771, 0.1842, 0.4873], ["Y", "8f", 0.1821, 0.0773, 0.0089], ["Os", "4e", 0, 0.9927, 0.25], ["Cl", "8f", 0.1206, 0.3035, 0.1014], ["Cl", "8f", 0.1958, 0.3844, 0.6014]], "relaxed_in": "r²SCAN+rVV10", "before_relaxation": {"source": "a calculated one from the Open Quantum Materials Database", "space_group": "C2/c", "cell": {"a": 12.203, "b": 12.056, "c": 6.499, "beta": 90.45}, "sites": [["Y", "8f", 0.0767, 0.1831, 0.4879], ["Y", "8f", 0.1814, 0.0769, 0.0088], ["Os", "4e", 0, 0.9934, 0.25], ["Cl", "8f", 0.12, 0.3017, 0.0961], ["Cl", "8f", 0.1977, 0.3841, 0.596]]}}, "notes_on_the_results": {"notes": ["Through its 4 Cl, Y1 shares edges with 3 Y, and corners with 6 Y (Y–Cl–Y 72 to 154°). Through its 4 Cl, Y2 shares edges with 2 Y, and corners with 8 Y (Y–Cl–Y 72 to 154°). That count leaves out Os.", "The formation energy is relative to hcp Y (ferromagnetic in r²SCAN+rVV10, unlike the real metal; the moments lower that metal by about 40 meV per Y atom), hcp Os and Cl₂ molecules.", "The relaxed crystal is itself among the listed phases, one built by analogy with a form of Y₄OsBr₄.", "No lower state came from starting with parallel or opposed spins.", "The band gap is indirect, from the zone-boundary point k = (1, 0, 0) to Γ. The least direct gap lies at the zone-boundary point k = (0.5, 0.5, 0). Here k is in the reciprocal axes of the conventional cell.", "At its size, the gap in r²SCAN+rVV10 is typically 20 to 40% too narrow, by our tests, and can be under half the real one."], "on_the_method": {"known_error": "On compounds with a large volume per atom in our tests, it missed measured formation enthalpies by 0.06 eV per atom and volumes by 1.7% on average. Its competing phases and elements may have used any of our builds. Put on one zero, their energies agreed within 0.13 meV per atom in nine of ten, but about one magnetic run in fifty ended in another state."}}, "run_times": {"relaxation_and_ground_state": ["The learned potential PET-MAD, first guess at the structure, which DFT may not use (18 atoms): 14 s on 4 vCPUs (AMD EPYC).", "r²SCAN+rVV10 single point, 4 runs (18 atoms): from 15 s (24 k-points, spin-polarised) to 20 s (96 k-points) on 16 vCPUs (Intel Xeon), summing to 70 s.", "r²SCAN+rVV10 single point, 2 runs (18 atoms, 30 k-points): 9 s (light settings) and 17 s on 4 vCPUs.", "r²SCAN+rVV10 relaxation (18 atoms, 48 k-points, 5 steps): 20 s on 16 vCPUs (Intel Xeon).", "r²SCAN+rVV10 single point with band energies, 3 runs (18 atoms, 48 k-points): from 15 s (bands at 30 k-points) to 21 s (bands at 107 k-points) on 16 vCPUs (Intel Xeon), summing to 55 s.", "r²SCAN+rVV10+SOC single point with band energies, 2 runs (18 atoms, 30 k-points): 28 s (with a search for the band edges over many further k-points) and 29 s (bands at 11 k-points) on 16 vCPUs (Intel Xeon).", "Together these used 57 vCPU-minutes."]}}